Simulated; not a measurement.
{"formula": "YAlTiO5", "space_group": "Pbam", "property": "spin–orbit splittings at the band edges", "method": {"name": "r²SCAN with spin–orbit coupling", "program": "dft", "known_error": "In our tests on 11 semiconductors with no atom heavier than tellurium, r²SCAN's split-off energies were typically 5% under the measured ones (in Carrier and Wei, arXiv:cond-mat/0403409), while its gaps are usually too narrow, and its spin splittings have had only one test against measurement (Sakano et al., arXiv:1205.3005)."}, "notes": ["The bands, and so the gap, were made self-consistent with spin–orbit coupling, with no atom moved.", "The crystal has an inversion, which with time reversal keeps every level twofold, so no band's spins are split.", "Coordinates of k are in the reciprocal axes of the conventional cell.", "The remaining notes are on the crystal's structure and ground state.", "In a wide-gap oxide of Ti, V, Nb, Ta, Mo or W, the gap in r²SCAN is typically 0 to 15% below the measured edge of absorption, by our tests."], "values": {"r²SCAN_gap_without_the_coupling_eV": 3.93, "r²SCAN_gap_with_the_coupling_eV": 3.93, "valence_top_at": "zone-boundary point k = (0, 0, 0.5)", "conduction_bottom_at": "Γ", "valence_spin_splitting_meV": 0, "valence_spin_splitting_coefficient_α_eV_Å": 0, "conduction_spin_splitting_meV": 0, "conduction_spin_splitting_coefficient_α_eV_Å": 0}, "structure": {"cell": {"a": 7.351, "b": 8.407, "c": 5.659}, "sites": [["Y", "4g", 0.1411, 0.3296, 0], ["Al", "4e", 0, 0, 0.243], ["Ti", "4h", 0.1236, 0.6464, 0.5], ["O", "4f", 0, 0.5, 0.2775], ["O", "4g", 0.1599, 0.0583, 0], ["O", "4h", 0.1496, 0.0723, 0.5], ["O", "8i", 0.1084, 0.7945, 0.2511]], "relaxed_in": "r²SCAN", "starting_structure": "a guess, made by putting other elements into another crystal's structure, and relaxing or resizing it with learned potentials"}, "ground_state": {"method": "r²SCAN", "program": "dft", "energy_above_hull_meV_per_atom": 0, "magnetic_order": "none"}, "notes_on_the_results": {"notes": ["Without the coupling, neither edge is a threefold level that lies clear of the other bands, so no split-off energy is given."]}, "run_times": {"this_property": ["r²SCAN+SOC single point with band energies (32 atoms, 24 k-points, with a search for the band edges over many further k-points): 24 s on 16 vCPUs (AMD EPYC)."]}}